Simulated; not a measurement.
{"formula": "Pd4Pt4Ga", "space_group": "I4/mmm", "property": "orbital make-up of the electronic states", "method": {"name": "r²SCAN, with Löwdin's projections of the states", "program": "our DFT code", "known_error": "In our tests on 61 crystals, our DFT code and VASP agreed within 0.05 eV on a centre and 1 point on a share nine times in ten, but another choice of orbitals often changes a share by 10 to 60% of itself, and typically moves a centre by 0.1 eV, or by 0.3 for an early metal's d and 0.7 for a metal's p."}, "notes": ["Our DFT code projects the states on free atoms' orbitals, made orthogonal by Löwdin's method, and our own script averages over energy, so counts and shares are approximate.", "A shell's centre is the mean energy of the middle 80% of its filled states, over all its element's atoms, and its marks are the means around their 10% and 90% points. Its count includes its share of the bonds, so a formally empty shell has one too.", "Energies are from the Fermi level, and states are counted down to −12 eV, or −17 for Ga 4s and Ga 4p. A shell may have gaps between its marks, so its centre is a mean and needn't be a level. Weight in a distant band can pull a mark far out, and the centre too.", "Densities of states are of both spins, and are converged to about 5%, except beside narrow peaks and in dips. Those at the Fermi level are averaged over about 0.1 eV, so beside a steep edge they take in its tail.", "The rest of the states lies in shells that aren't named, such as most elements' outer s, or in no orbital, as between the atoms. Most metals' empty p shells aren't projected on, so their neighbours' counts and shares take in part of that weight.", "These states are calculated without spin–orbit coupling, which would split Pt 5d."], "structure": {"cell": {"a": 8.298, "c": 3.892}, "sites": [["Pd", "8h", 0.3365, 0.3365, 0], ["Pt", "8i", 0.3311, 0, 0], ["Ga", "2a", 0, 0, 0]], "relaxed_in": "r²SCAN", "starting_structure": "a calculated one from the Alexandria database"}, "values": {"filled_shells": {"Pd 4d": {"electrons_per_atom": 9.2, "centre_eV": -2.89, "lower_mark_eV": -5.2, "upper_mark_eV": -0.7}, "Pt 5d": {"electrons_per_atom": 9.0, "centre_eV": -3.14, "lower_mark_eV": -5.6, "upper_mark_eV": -0.7}, "Ga 4s": {"electrons_per_atom": 1.1, "centre_eV": -7.37, "lower_mark_eV": -8.9, "upper_mark_eV": -2.4}, "Ga 4p": {"electrons_per_atom": 2.1, "centre_eV": -4.21, "lower_mark_eV": -6.5, "upper_mark_eV": -1.4}}, "states_at_the_fermi_level_per_eV_per_atom": 1.03, "mean_states_per_eV_per_atom_in_ranges_from_the_fermi_level": {"−1.5 to 0 eV": 1.36, "−0.3 to 0 eV": 1.05, "0 to 0.3 eV": 0.84, "0 to 1.5 eV": 0.43}, "shares_at_the_fermi_level_percent": {"Pt 5d": 49, "Pd 4d": 42, "Ga 4p": 2, "Ga 4s": 1, "the rest": 6}, "states_at_the_fermi_level_per_eV_per_atom_of_its_element": {"Pd 4d": 0.97, "Pt 5d": 1.13, "Ga 4s": 0.12, "Ga 4p": 0.16}}, "ground_state": {"method": "r²SCAN", "program": "our DFT code", "energy_above_hull_meV_per_atom": 2, "magnetic_order": "none"}, "notes_on_the_results": {"notes": ["Within 1.5 eV of the Fermi level the density of states, per eV and atom and averaged over about 0.1 eV, is highest (2.09) at −0.85 eV. Within 1.5 eV of the Fermi level it is lowest (0.22) at the upper end of that range."]}, "run_times": {"this_property": ["Our DFT code, r²SCAN single point with density of states (9 atoms, 10×10×10 k-mesh, 19×19×19 k-mesh for the density of states): 32 s on 16 vCPUs (AMD EPYC)."]}}